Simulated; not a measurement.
{"material": "Pt₃Sn(111) on MoO₂(100) (tugarinovite structure)", "family": "metal films on ceramics with which they would react", "design": {"metal": "Pt3Sn(111)", "substrate": "MoO2(100)"}, "interface": "Pt₃Sn(111) on MoO₂(100) (tugarinovite structure)", "metal_structure": "L1₂", "model": "A clean film on a clean face, at 0 K. It is strained to a common cell with at least six of its atoms to a layer, and never to a smaller one or a multiple of that, even where the two lattices match, so it usually meets the face at many different sites. The work of adhesion is the work to part them, or twice the metal's surface energy if that is less. The contact angle follows from it by the Young–Dupré equation.", "method": "r²SCAN+rVV10 with PAW at 450 eV, in the DFT code. The learned potential PET-MAD searched for the face's reconstruction and the film's placing, and DFT relaxed the lowest that it found, with the ceramic's lower half held and the film's outer layers rigid. There is no dipole correction. Each material's crystal and surface energy, and an insulator's band edges, were calculated once beforehand, and aren't among this design's timed runs.", "check_against_measurements": {"summary": "This method failed its check. On 45 pairs that would react, changes in the work of adhesion were 1.3 J/m² from those of liquid drops, mostly read at second hand, where 0.45 was allowed and predicting none gives 0.94. Under half of the large changes had the right sign. The drops' works were divided by 0.78, for temperature. A real drop lies on the products of its reaction, while this film lies on the unreacted crystal. The angle was not scored, and the height and any barrier are unchecked.", "properties": {}}, "known_limit": "There is no Hubbard U, and no spin unless the metal is a magnet, so the oxide's metal ions at the cut face may be poorly described.", "warnings": ["The film is perfectly ordered, and none of its elements is let gather at a face. Its contact angle is only formal."], "work_of_adhesion_J_per_m2": 1.68, "work_to_part_J_per_m2": 1.68, "work_to_part_before_sides_relax_J_per_m2": 2.16, "work_to_part_by_PET_MAD_J_per_m2": 1.07, "given_back_as_sides_relax_J_per_m2": {"film": 0.14, "ceramic": 0.34}, "contact_angle_degrees": 91, "metal_surface_energy_J_per_m2": 1.71, "ceramic_surface_energy_mean_of_both_faces_J_per_m2": 1.7, "first_layer_above_highest_ceramic_atom_angstrom": 2.04, "first_layer_to_nearest_ceramic_atom": {"Pt–O": {"least_angstrom": 2.1, "mean_angstrom": 2.93, "film_atoms": 6, "film_atoms_near_the_least": 2, "near_means_within_angstrom": 0.35}, "Pt–Mo": {"least_angstrom": 2.87, "mean_angstrom": 3.01, "film_atoms": 6, "film_atoms_near_the_least": 5, "near_means_within_angstrom": 0.35}, "Sn–O": {"least_angstrom": 2.15, "mean_angstrom": 2.15, "film_atoms": 2, "film_atoms_near_the_least": 2, "near_means_within_angstrom": 0.35}, "Sn–Mo": {"least_angstrom": 3.29, "mean_angstrom": 3.29, "film_atoms": 2, "film_atoms_near_the_least": 2, "near_means_within_angstrom": 0.35}}, "in_the_top_angstrom_of_a_cell_of_the_bare_face": "2 O and 2 Mo", "area_angstrom2": 54.7, "film_principal_strains": [-0.008, -0.0096], "angle_as_laid_between_film_shortest_in_plane_bond_and_face_shortest_repeat_degrees": 30.0, "k_mesh": [5, 3, 1], "crystals": ["MoO₂ is indexed in P21/c, with a = 5.522 Å, b = 4.864 Å, c = 5.625 Å, β = 120.2°, as DFT relaxed it. It started from the Materials Project's entry mp-559140, which PET-MAD relaxed first.", "Pt₃Sn is indexed in Pm-3m, with a = 4.010 Å, as DFT relaxed it. It started from the Crystallography Open Database's entry 1523555, which PET-MAD relaxed first."], "structure_relaxed_by_PET_MAD": {"cell_angstrom": [[0.0, 5.625, 0.0], [-9.727, 0.0, 0.0], [0.0, 0.0, 28.493]], "elements": ["O", "O", "O", "O", "Mo", "Mo", "Mo", "Mo", "O", "O", "O", "O", "O", "O", "O", "O", "Mo", "Mo", "Mo", "Mo", "O", "O", "O", "O", "O", "O", "O", "O", "Mo", "Mo", "Mo", "Mo", "O", "O", "O", "O", "O", "O", "O", "O", "Mo", "Mo", "Mo", "Mo", "O", "O", "O", "O", "Pt", "Pt", "Pt", "Pt", "Pt", "Pt", "Sn", "Sn", "Pt", "Pt", "Pt", "Pt", "Pt", "Pt", "Sn", "Sn", "Pt", "Pt", "Pt", "Pt", "Pt", "Pt", "Sn", "Sn", "Pt", "Pt", "Pt", "Pt", "Pt", "Pt", "Sn", "Sn"], "positions_angstrom": [[-3.515, 2.103, 5.5], [-8.379, 2.103, 5.5], [-3.781, 4.915, 5.5], [-8.644, 4.915, 5.5], [-2.582, 3.724, 6.249], [-7.446, 3.724, 6.249], [-4.713, 0.911, 6.249], [-9.577, 0.911, 6.249], [-1.074, 2.448, 6.699], [-5.938, 2.448, 6.699], [-1.358, 5.261, 6.699], [-6.222, 5.261, 6.699], [-3.494, 3.286, 7.858], [-8.358, 3.286, 7.858], [-3.802, 0.473, 7.859], [-8.666, 0.473, 7.859], [-2.358, 4.856, 8.401], [-7.222, 4.856, 8.401], [-0.074, 2.043, 8.402], [-4.938, 2.043, 8.402], [-0.953, 3.716, 9.159], [-5.816, 3.716, 9.159], [-1.479, 0.904, 9.159], [-6.343, 0.904, 9.159], [-3.383, 4.9, 10.209], [-8.25, 4.894, 10.207], [-3.915, 2.085, 10.206], [-8.777, 2.084, 10.203], [-2.47, 0.968, 11.007], [-7.341, 0.961, 11.006], [-4.826, 3.78, 10.998], [-9.684, 3.774, 11.007], [-1.046, 5.346, 11.562], [-5.921, 5.342, 11.55], [-1.377, 2.532, 11.549], [-6.255, 2.532, 11.558], [-3.518, 0.55, 12.617], [-8.384, 0.543, 12.612], [-3.78, 3.358, 12.608], [-8.647, 3.355, 12.626], [-2.412, 2.123, 13.242], [-7.26, 2.099, 13.248], [-0.036, 4.92, 13.25], [-4.886, 4.924, 13.233], [-1.094, 0.862, 13.858], [-5.967, 0.843, 13.851], [-1.349, 3.679, 13.856], [-6.191, 3.656, 13.857], [-3.523, 7.758, 15.84], [-8.553, 5.066, 15.882], [-6.015, 6.517, 15.974], [-10.932, 3.694, 15.978], [-3.763, 4.982, 15.845], [-8.46, 7.908, 15.878], [-6.113, 3.68, 16.05], [-10.91, 6.481, 16.049], [-5.384, 5.114, 18.369], [-10.226, 7.879, 18.344], [-7.794, 3.688, 18.367], [-2.932, 6.438, 18.357], [-5.34, 7.909, 18.335], [-10.232, 5.048, 18.362], [-7.799, 6.505, 18.219], [-2.942, 3.644, 18.222], [-7.007, 7.885, 20.678], [-11.871, 5.072, 20.678], [-4.575, 3.666, 20.678], [-9.439, 6.479, 20.678], [-7.007, 5.073, 20.678], [-11.871, 7.885, 20.678], [-4.575, 6.479, 20.678], [-9.439, 3.666, 20.678], [-3.764, 7.885, 22.993], [-8.628, 5.072, 22.993], [-6.196, 6.479, 22.993], [-11.06, 3.666, 22.993], [-3.764, 5.072, 22.993], [-8.628, 7.885, 22.993], [-6.196, 3.666, 22.993], [-11.06, 6.479, 22.993]]}, "structure_relaxed_by_DFT": {"cell_angstrom": [[0.0, 5.625, 0.0], [-9.727, 0.0, 0.0], [0.0, 0.0, 28.493]], "elements": ["O", "O", "O", "O", "Mo", "Mo", "Mo", "Mo", "O", "O", "O", "O", "O", "O", "O", "O", "Mo", "Mo", "Mo", "Mo", "O", "O", "O", "O", "O", "O", "O", "O", "Mo", "Mo", "Mo", "Mo", "O", "O", "O", "O", "O", "O", "O", "O", "Mo", "Mo", "Mo", "Mo", "O", "O", "O", "O", "Pt", "Pt", "Pt", "Pt", "Pt", "Pt", "Sn", "Sn", "Pt", "Pt", "Pt", "Pt", "Pt", "Pt", "Sn", "Sn", "Pt", "Pt", "Pt", "Pt", "Pt", "Pt", "Sn", "Sn", "Pt", "Pt", "Pt", "Pt", "Pt", "Pt", "Sn", "Sn"], "positions_angstrom": [[-3.515, 2.103, 5.5], [-8.379, 2.103, 5.5], [-3.781, 4.915, 5.5], [-8.644, 4.915, 5.5], [-2.582, 3.724, 6.249], [-7.446, 3.724, 6.249], [-4.713, 0.911, 6.249], [-9.577, 0.911, 6.249], [-1.074, 2.448, 6.699], [-5.938, 2.448, 6.699], [-1.358, 5.261, 6.699], [-6.222, 5.261, 6.699], [-3.494, 3.286, 7.858], [-8.358, 3.286, 7.858], [-3.802, 0.473, 7.859], [-8.666, 0.473, 7.859], [-2.358, 4.856, 8.401], [-7.222, 4.856, 8.401], [-0.074, 2.043, 8.402], [-4.938, 2.043, 8.402], [-0.953, 3.716, 9.159], [-5.816, 3.716, 9.159], [-1.479, 0.904, 9.159], [-6.343, 0.904, 9.159], [-3.375, 4.886, 10.197], [-8.236, 4.884, 10.2], [-3.916, 2.071, 10.198], [-8.777, 2.068, 10.201], [-2.47, 0.945, 10.986], [-7.335, 0.95, 10.99], [-4.82, 3.756, 10.979], [-9.673, 3.758, 10.99], [-1.057, 5.314, 11.534], [-5.922, 5.323, 11.525], [-1.361, 2.506, 11.525], [-6.236, 2.504, 11.534], [-3.532, 0.551, 12.601], [-8.389, 0.532, 12.6], [-3.744, 3.358, 12.581], [-8.618, 3.346, 12.605], [-2.399, 2.106, 13.184], [-7.253, 2.064, 13.219], [-0.019, 4.896, 13.192], [-4.878, 4.896, 13.17], [-1.108, 0.833, 13.816], [-5.953, 0.819, 13.84], [-1.306, 3.636, 13.857], [-6.182, 3.645, 13.817], [-3.528, 7.782, 15.827], [-8.534, 5.029, 15.863], [-5.982, 6.538, 15.938], [-10.909, 3.673, 15.949], [-3.754, 4.977, 15.841], [-8.479, 7.845, 15.849], [-6.134, 3.683, 15.968], [-10.919, 6.452, 15.963], [-5.404, 5.108, 18.321], [-10.246, 7.878, 18.298], [-7.815, 3.674, 18.321], [-2.948, 6.426, 18.307], [-5.349, 7.915, 18.294], [-10.245, 5.058, 18.324], [-7.799, 6.494, 18.196], [-2.942, 3.641, 18.199], [-7.045, 7.888, 20.634], [-11.908, 5.075, 20.634], [-4.613, 3.669, 20.634], [-9.476, 6.481, 20.634], [-7.045, 5.075, 20.634], [-11.908, 7.888, 20.634], [-4.613, 6.481, 20.634], [-9.476, 3.669, 20.634], [-3.802, 7.888, 22.949], [-8.666, 5.075, 22.949], [-6.234, 6.481, 22.949], [-11.098, 3.669, 22.949], [-3.802, 5.075, 22.949], [-8.666, 7.888, 22.949], [-6.234, 3.669, 22.949], [-11.098, 6.481, 22.949]]}, "notes_on_the_results": {"warnings": ["By PET-MAD's energies of known phases, these two would react, by 0.05 eV an atom. This is their contact before any new phase has grown."]}, "run_times": ["search of a film's placings with PET-MAD (80 atoms): 41 s on 16 vCPUs (Intel Xeon).", "r²SCAN+rVV10 relaxation of a slab, 5 runs (32 to 80 atoms): 60 to 545 s each on 16 vCPUs (AMD EPYC, Intel Xeon)."]}